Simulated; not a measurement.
{"formula": "CaSnVO5", "space_group": "C2/c", "property": "dielectric response", "method": {"name": "r²SCAN+U (U = 1 eV on V) finite displacements for the vibrations and the Born charges, by forces and Berry phases, and HSE06 perturbation theory for the electronic permittivity, at 0 K, in its magnetic order", "program": "dft", "known_error": "In our tests of this method on magnetic insulators in which HSE06 gave a value, most of them with a U, the electronic permittivity was typically 5% from the measured one (12 crystals, whose mean errors reached 10%), and the static one typically 7% (15, many measured at room temperature, whose mean errors reached 21%)."}, "notes": ["Perturbation theory here doesn't take r²SCAN with spin, so the electronic permittivity is HSE06's, on the same structure.", "The indices and the reflectance, at normal incidence, hold well below the gap and above the vibrations, and the polarisability is by Clausius and Mossotti's relation. A single permittivity is a mean over directions, and the single index and the reflectance follow from the mean electronic permittivity. The principal indices are listed lowest first, and the birefringence is their spread.", "Tensors have x along a and y in the plane of a and b, and a Born tensor is that of the atom at its site's listed position, with a row for each direction of the field. An element's sites are numbered in the structure's order.", "The listed frequencies are harmonic, at Γ and transverse, with each degenerate set given once, and a negative one is imaginary. Stability away from Γ wasn't calculated.", "The values leave out spin–orbit coupling.", "The remaining notes are on the crystal's structure and ground state.", "r²SCAN+U can choose the wrong magnetic order, or give one to a crystal that really has none.", "A U can give moments to a compound with one d electron that really has none, as it does the metal SrVO₃, and VO₂, whose ions really pair."], "caution": "Some of these results are doubtful; see the notes after them.", "values": {"static_permittivity": 22.8, "electronic_permittivity": 3.81, "ionic_permittivity": 19.0, "refractive_index": 1.95, "principal_refractive_indices": [1.893, 1.948, 2.011], "birefringence": 0.118, "reflectance_below_the_gap": 0.104, "electronic_polarisability_Å3_per_formula_unit": 12.1, "static_permittivity_tensor": [[24.4, 0, -13.4], [0, 12.1, 0], [-13.4, 0, 31.9]], "electronic_permittivity_tensor": [[3.69, 0, 0.1], [0, 4.04, 0], [0.1, 0, 3.69]], "born_charges_e": [{"site": "Ca", "mean": 2.56, "tensor": [[2.58, 0, 0.03], [0, 2.9, 0], [-0.12, 0, 2.21]]}, {"site": "Sn", "mean": 4.58, "tensor": [[4.44, 0.72, -0.24], [0.81, 4.67, -0.21], [0.86, -0.09, 4.62]]}, {"site": "V", "mean": 3.9, "tensor": [[3.91, 0, 0.57], [0, 4.33, 0], [-0.16, 0, 3.47]]}, {"site": "O1", "mean": -2.17, "tensor": [[-1.76, 0, 0.55], [0, -2.21, 0], [0.31, 0, -2.55]]}, {"site": "O2", "mean": -2.2, "tensor": [[-2.23, 0.79, 0.48], [0.76, -2.5, -0.84], [0.32, -0.74, -1.89]]}, {"site": "O3", "mean": -2.23, "tensor": [[-2.36, -0.91, -0.94], [-0.7, -2.35, -0.73], [-0.77, -0.7, -1.99]]}], "infrared_active_frequencies_cm-1": [54, 106, 125, 172, 200, 212, 217, 229, 239, 246, 275, 288, 291, 373, 386, 396, 428, 437, 503, 613, 706, 714, 758, 803], "permittivity_that_each_adds": [10.9, 0.18, 0.0, 0.66, 0.99, 0.18, 0.33, 0.83, 0.42, 0.74, 0.06, 0.34, 0.96, 0.19, 0.08, 0.09, 0.14, 0.19, 0.3, 0.54, 0.42, 0.4, 0.03, 0.0], "other_optical_frequencies_cm-1": [-19, 103, 131, 132, 187, 224, 243, 268, 273, 330, 333, 400, 405, 425, 446, 500, 601, 640, 688, 798, 826], "highest_polar_longitudinal_frequency_cm-1": 854}, "structure": {"cell": {"a": 6.693, "b": 9.251, "c": 7.298, "beta": 112.14}, "sites": [["Ca", "4e", 0, 0.3305, 0.25], ["Sn", "4a", 0, 0, 0], ["V", "4e", 0, 0.6768, 0.25], ["O", "4e", 0, 0.0856, 0.25], ["O", "8f", 0.111, 0.2045, 0.6177], ["O", "8f", 0.1743, 0.4462, 0.9252]], "relaxed_in": "r²SCAN+U (U = 1 eV on V)", "starting_structure": "a calculated one from the Alexandria database"}, "ground_state": {"method": "r²SCAN+U", "program": "dft", "energy_above_hull_meV_per_atom": 52, "magnetic_order": "antiferromagnetic"}, "notes_on_the_results": {"notes": ["Of the 19.0 that the ions add to the mean permittivity, 10.9 comes from the vibration at 54 cm⁻¹ (kinetic energy 78% Ca and 10% O).", "The lowest optical vibration's kinetic energy is 66% Ca and 32% O, and the highest one's 85% O and 15% V.", "The lowest frequency is too near zero to tell whether the crystal would distort, since for such a vibration a real one under 24 cm⁻¹ can't be told from an imaginary one.", "By site, the lowest vibration's kinetic energy is 66% Ca and 23% O3.", "Where the gap without exact exchange is narrow or closed, as it is here, HSE06's electronic permittivity can be far off.", "The structure's symmetry forbids piezoelectricity.", "For comparison, the crystal was relaxed again and calculated wholly in PBEsol, with a U of 2.4 eV on V. Its volume there is 0.3% smaller. Its gap on the k-mesh is then 1.23 eV. That gives a mean electronic permittivity of 4.62 and no firm static one, with the lowest vibration at 40i cm⁻¹. That relaxation, and any run in PBEsol with phonons or Berry phases, count in this record's times, but not in its values."]}, "run_times": {"this_property": ["r²SCAN+U finite-difference Γ-point phonons with their ground state, 2 runs (16 atoms, spin-polarised): 14 min (120 k-points) and 71 min (512 k-points) on 16 vCPUs (Intel Xeon).", "r²SCAN+U single point with Berry-phase polarisation, 28 runs (16 atoms, 245 k-points, spin-polarised): 19 s to 2.1 min each on 16 vCPUs, summing to 25 min.", "HSE06 single point (16 atoms, 45 k-points, spin-polarised): 9.8 min on 16 vCPUs (Intel Xeon).", "HSE06 DFPT permittivity and Born charges with their ground state (16 atoms, 45 k-points, further k-points of its own for the field's response, spin-polarised): 6.4 min on 32 vCPUs (Intel Xeon).", "PBEsol+U single point, 4 runs (16 atoms, spin-polarised): from 13 s (24 k-points, light settings) to 20 s (48 k-points) on 4 vCPUs (AMD EPYC), summing to 67 s.", "PBEsol+U single point (16 atoms, 192 k-points, spin-polarised): 19 s on 16 vCPUs (AMD EPYC).", "PBEsol+U search for the lowest filling of the orbitals, 2 runs (16 atoms, 18 k-points, spin-polarised, light settings): 14 to 27 s each on 4 vCPUs (AMD EPYC).", "PBEsol+U relaxation (16 atoms, 48 k-points, spin-polarised, 6 steps): 14 s on 16 vCPUs (AMD EPYC).", "PBEsol+U single point with band energies, 3 runs (16 atoms, 192 k-points, spin-polarised): from 20 s (bands at 15 k-points) to 34 s (bands at 117 k-points) on 16 vCPUs (AMD EPYC), summing to 75 s.", "PBEsol+U DFPT Γ-point phonons, permittivity and Born charges with their ground state (16 atoms, 120 k-points, further k-points of its own for the field's response, spin-polarised): 2.9 min on 16 vCPUs (Intel Xeon).", "Together these used 37 vCPU-hours."]}}